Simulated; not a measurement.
{"formula": "Bi3MnO7", "space_group": "Pm", "property": "effective masses", "method": {"name": "r²SCAN+U without spin–orbit coupling or phonons, as the bare bands' conductivity masses, averaged over each edge's carriers at 300 K", "program": "The DFT code and BoltzTraP2 26.3.1"}, "notes": ["A carrier's mass is the harmonic mean over directions.", "The distance to the next band is the least at one k-point, among the states within 0.1 eV of the edge.", "The moments are held in their order, which a real crystal may have lost at 300 K. Another order, even of nearly the same energy, can halve or double a heavy mass.", "These masses can depend strongly on the U, and with the same U two codes differed by a quarter in one of our tests. Real carriers in such a crystal may hop as small polarons, which are left out.", "The remaining notes are on the crystal's structure and ground state.", "In our tests on oxides, the gap in r²SCAN with a U missed measured ones by 0.5 eV on average, and was about as often too wide as too narrow.", "r²SCAN+U can choose the wrong magnetic order, or give one to a crystal that really has none."], "caution": "Some of these results are doubtful; see the notes after them.", "values": {"electron_mass_mₑ": 1.2, "electron_masses_by_direction_mₑ": {"at 6° from the normal to the bc plane": 0.63, "along b": 1.4, "at 6° from c": 4.7}, "electron_density_of_states_mass_mₑ": 1.4, "effective_density_of_conduction_states_at_300_K_per_cm3": 4e+19, "distance_to_the_next_conduction_band_of_its_spin_eV": 0.37, "hole_mass_mₑ": 12, "hole_masses_by_direction_mₑ": {"at 10° from [101]": 10, "along b": 13, "at 11° from [10−1]": 14}, "hole_density_of_states_mass_mₑ": 12, "effective_density_of_valence_states_at_300_K_per_cm3": 1e+21, "distance_to_the_next_valence_band_of_its_spin_eV": 0.0}, "structure": {"cell": {"a": 6.487, "b": 7.452, "c": 6.576, "beta": 106.5}, "sites": [["Bi", "1a", 0, 0, 0], ["Bi", "1a", 0.4125, 0, 0.5178], ["Bi", "1b", 0.4147, 0.5, 0.5872], ["Bi", "1b", 0.923, 0.5, 0.014], ["Bi", "2c", 0.8635, 0.2435, 0.4503], ["Mn", "2c", 0.4406, 0.2568, 0.0296], ["O", "1a", 0.0234, 0, 0.3417], ["O", "1a", 0.3844, 0, 0.0758], ["O", "1a", 0.768, 0, 0.6178], ["O", "1b", 0.0367, 0.5, 0.3376], ["O", "1b", 0.4772, 0.5, 0.9599], ["O", "1b", 0.7731, 0.5, 0.694], ["O", "2c", 0.1381, 0.2891, 0.9887], ["O", "2c", 0.3916, 0.2173, 0.7351], ["O", "2c", 0.5145, 0.2882, 0.3333], ["O", "2c", 0.7539, 0.2448, 0.0814]], "relaxed_in": "r²SCAN+U (U = 1.7 eV on Mn)", "starting_structure": "a calculated one from the Alexandria database"}, "ground_state": {"method": "r²SCAN+U", "program": "dft", "energy_above_hull_meV_per_atom": 54, "magnetic_order": "antiferromagnetic"}, "notes_on_the_results": {"notes": ["The gap of these bands, 0.61 eV, is well under HSE06's, 1.23, but HSE06 can overstate the gaps of such compounds, so either may be the nearer.", "The magnetic cell is twice as large as the crystal's primitive cell. That folds the bands, so the next band can be the same one, brought from another wavevector.", "The remaining notes are on the crystal's structure and ground state.", "The crystal's relaxation began in space group C222_1 with 22 atoms in the primitive cell, and didn't keep that symmetry.", "Against the structure on which the magnetic orders were first compared, the lowest one's relaxation strains the crystal by up to 1.9% and shifts atoms by up to 0.87 Å.", "The ground state's band edges weren't searched for again with spin–orbit coupling, so its gap with that may be too wide."], "on_the_method": {"known_error": "We have no test on magnets or on bands as narrow as its holes', whose masses depend strongly on the functional and the U, and whose real carriers often hop as small polarons."}}, "run_times": {"this_property": ["r²SCAN+U single point with band energies, 7 runs (44 atoms, 75 k-points, spin-polarised): from 2.1 min (bands at 33 k-points) to 7.5 min (bands at 187 k-points) on 16 vCPUs (AMD EPYC), summing to 39 min.", "BoltzTraP2, band interpolation and Boltzmann transport (44 atoms, 16 bands, 422 irreducible k-points): 6 s on 4 vCPUs (AMD EPYC).", "Together these used 10 vCPU-hours."]}}